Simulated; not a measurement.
{"formula": "Bi25FeO40", "space_group": "P23", "property": "relaxed structure and formation energy", "method": {"name": "r²SCAN+U (U = 2.5 eV on Fe)", "program": "dft", "known_error": "On oxides and halides with a U in our tests, it missed measured formation enthalpies by 0.03 eV per atom and volumes by 1% on average. Its competing phases and elements may have used any of our builds. Put on one zero, their energies agreed within 0.13 meV per atom in nine of ten, but about one magnetic run in fifty ended in another state."}, "notes": ["A learned potential took the relaxation's first steps, and DFT finished it. No distortion of lower symmetry was looked for, except any that an order of spins or orbitals brings, so the crystal may be unstable against one.", "The values with spin–orbit coupling rest on a further run, with no atom moved and the spins started along c. All the others leave it out. In our tests on four compounds of Pb, formation energies lay 0.12 eV per atom below measured enthalpies on average without the coupling, and 0.03 below with it.", "The hull is built from a list of measured and predicted phases of these elements, in the same method. Most of those were relaxed by a learned potential and then loosely by DFT, which in a few left the potential's cell as it was.", "The energies of the metals with a U, and of O₂, F₂ and Cl₂, each have a shift that is fitted to measured formation enthalpies.", "A label such as Bi1 counts that element's sites, in the structure's order.", "The formation energy is relative to rhombohedral Bi, Fe's fitted energy and O₂'s fitted energy.", "In our tests on oxides, the gap in r²SCAN with a U missed measured ones by 0.5 eV on average, and was about as often too wide as too narrow.", "r²SCAN+U can choose the wrong magnetic order, or give one to a crystal that really has none."], "caution": "Some of these results are doubtful; see the notes after them.", "values": {"formation_energy_eV_per_atom": -1.359, "energy_above_hull_meV_per_atom": 12, "band_gap_eV": 1.3, "density_g_per_cm3": 9.12, "volume_Å3_per_atom": 16.33, "magnetic_order": "ferromagnetic", "kind_of_order_is_decided_in_this_method": false, "net_moment_μB_per_formula_unit": 5.0, "formation_energy_with_spin_orbit_eV_per_atom": -1.198, "band_gap_with_spin_orbit_eV": 1.36, "dimensions_of_bonding": 3, "is_polar": false, "nearest_neighbours_Å": {"Fe–O": 1.91, "Bi–O": 2.0}, "neighbours": {"Bi1": "4 O at 2.00 Å [BiO₄ tetrahedron]", "Bi2 and Bi3": "5 O (3 at 2.06 to 2.27 and 2 at 2.56 to 2.63 Å) [more O from 3.13 Å]", "Fe": "4 O at 1.91 Å [FeO₄ tetrahedron]", "O1 and O3": "3 Bi at 2.23 to 2.24 Å", "O2": "1 Fe at 1.91 Å and 3 Bi at 2.56 Å", "O4": "4 Bi (1 at 2.00 and 3 at 2.63 Å)", "O5": "3 Bi (1 at 2.06, 1 at 2.27 and 1 at 2.61 Å, the nearest two 120° apart)", "O6": "3 Bi (1 at 2.09, 1 at 2.19 and 1 at 2.59 Å, the nearest two 121° apart)"}, "shortest_distances_of_other_pairs_Å": {"Bi–Bi": 3.57, "Bi–Fe": 3.69}, "lowest_mixture_of_other_formulas": [{"formula": "Bi2O3", "space_group": "P2_1/c", "share_of_atoms": 0.795, "formation_energy_eV_per_atom": -1.373, "structure_is_from": "the Materials Project"}, {"formula": "Bi4O7", "space_group": "P-1", "share_of_atoms": 0.167, "formation_energy_eV_per_atom": -1.291, "structure_is_from": "the Materials Project"}, {"formula": "Fe2O3", "space_group": "R-3c", "share_of_atoms": 0.038, "formation_energy_eV_per_atom": -1.703, "structure_is_from": "the Materials Project"}], "energy_above_that_mixture_meV_per_atom": 12}, "structure": {"cell": {"a": 10.254}, "sites": [["Bi", "1a", 0, 0, 0], ["Bi", "12j", 0.0165, 0.1799, 0.3239], ["Bi", "12j", 0.1849, 0.4857, 0.6733], ["Fe", "1b", 0.5, 0.5, 0.5], ["O", "4e", 0.1854, 0.1854, 0.1854], ["O", "4e", 0.3926, 0.3926, 0.3926], ["O", "4e", 0.6925, 0.6925, 0.6925], ["O", "4e", 0.8875, 0.8875, 0.8875], ["O", "12j", 0.0113, 0.3676, 0.7428], ["O", "12j", 0.1356, 0.2493, 0.4873]], "relaxed_in": "r²SCAN+U (U = 2.5 eV on Fe)", "before_relaxation": {"source": "a calculated one from the Materials Project", "space_group": "P23", "cell": {"a": 10.362}, "sites": [["Bi", "1a", 0, 0, 0], ["Bi", "12j", 0.0151, 0.1807, 0.3237], ["Bi", "12j", 0.1853, 0.4869, 0.6745], ["Fe", "1b", 0.5, 0.5, 0.5], ["O", "4e", 0.1857, 0.1857, 0.1857], ["O", "4e", 0.3923, 0.3923, 0.3923], ["O", "4e", 0.6911, 0.6911, 0.6911], ["O", "4e", 0.8861, 0.8861, 0.8861], ["O", "12j", 0.0116, 0.3693, 0.7466], ["O", "12j", 0.1329, 0.2523, 0.4894]]}}, "notes_on_the_results": {"notes": ["Through its 4 O, Bi1 shares corners with 12 Bi (Bi–O–Bi 110°). Through its 5 O, Bi2 shares an edge with 1 Bi, and corners with 9 Bi (Bi–O–Bi 109 to 121°). Through its 5 O, Bi3 shares an edge with 1 Bi, and corners with 8 Bi (Bi–O–Bi 108 to 121°) and 1 Fe. Through its 4 O, Fe shares corners with 12 Bi.", "No other structure of this formula was found to lie lower.", "The magnetic order is undecided, since the lowest states are too close to rank with confidence. The spins lie 10.3 Å or more apart and hardly couple, so they would be paramagnetic at all but the lowest temperatures.", "Occupations of the d shells' natural orbitals, out of 1 for each spin, with U = 2.5 eV on Fe: Fe, majority 1.00 × 2, 0.99 × 3 and minority 0.22 × 3, 0.12 × 2.", "Whether the band gap is direct is left open, since the calculated cell is nearly 2 copies of a smaller one, whose bands it folds together."]}, "run_times": {"relaxation_and_ground_state": ["The learned potential PET-OMat, first guess at the structure, which DFT may not use (66 atoms): 9 s on 4 vCPUs (Intel Xeon).", "r²SCAN+U single point, 3 runs (66 atoms, 3×3×3 k-mesh, spin-polarised): from 97 s to 2.0 min (light settings) on 4 vCPUs, summing to 5.6 min.", "r²SCAN+U relaxation, 4 runs (66 atoms): from 50 s (54 k-points, 2 steps) to 4.1 min (54 k-points, spin-polarised, 2 steps) on 16 vCPUs (AMD EPYC), summing to 10 min.", "r²SCAN+U relaxation, 3 runs: from 6 s (66 atoms, 4×4×4 k-mesh, spin-polarised, 2 steps) to 14 s (132 atoms, 32 k-points, spin-polarised, 2 steps) on one H100 GPU, summing to 28 s.", "r²SCAN+U single point (66 atoms, 3×3×3 k-mesh, light settings): 64 s on 16 vCPUs (AMD EPYC).", "r²SCAN+U single point, 4 runs (spin-polarised, light settings): from 24 s (66 atoms, 16 k-points) to 94 s (132 atoms, 8 k-points) on 16 vCPUs, summing to 3.4 min.", "r²SCAN+U single point with band energies, 3 runs (66 atoms, spin-polarised): from 99 s (4×4×4 k-mesh, bands at 18 k-points) to 3.2 min (2×2×2 k-mesh, bands at 10 k-points) on 16 vCPUs, summing to 7.4 min.", "r²SCAN+U+SOC single point with band energies (66 atoms, 2×2×2 k-mesh, bands at 10 k-points): 75 s on one H100 GPU.", "Together these used 6.3 vCPU-hours and 1.7 min of an H100."]}}